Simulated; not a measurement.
{"formula": "LaFeBN", "space_group": "P4/nmm", "property": "electric field gradients and quadrupole couplings", "method": {"name": "r²SCAN", "program": "dft", "known_error": "In our tests on 74 crystals, none a known magnet or with a U, 83 quadrupole couplings lay typically 10% from the measured ones, but small ones can be far off, and in four salts with nearly degenerate d orbitals Fe's Mössbauer splittings were mostly 1.6 to 3 times too large."}, "notes": ["The gradients are for atoms at rest. Vzz is the tensor's principal value of largest size. A coupling is the size of eQVzz/h, for the isotope's tabulated quadrupole moment Q (Stone, IAEA, INDC(NDS)-0833, 2021).", "The gradients are those of the magnetic state, whose order, uneven filling of the orbitals or slight distortion can give a site a gradient or an asymmetry that the structure's symmetry forbids. Where it makes a site's atoms differ, the largest is given. An NQR line leaves out the hyperfine field of that order, which would split it.", "The remaining notes are on the crystal's structure and ground state.", "r²SCAN can give a metal moments that are too large, or that the real one lacks, and can choose the wrong order.", "r²SCAN puts the magnetic metals Cr, Fe and Co too low in energy beside many of their compounds, so this crystal's energy above the hull may be too high."], "caution": "Some of these results are doubtful; see the notes after them.", "values": {"sites": {"La": {"Vzz_1e21_V_per_m2": 3.01, "asymmetry": 0.0, "isotope": "139La", "quadrupole_coupling_size_MHz": 15.0, "highest_NQR_line_MHz": 3.21}, "Fe": {"Vzz_1e21_V_per_m2": -0.58, "asymmetry": 0.0}, "B": {"Vzz_1e21_V_per_m2": -1.58, "asymmetry": 0.0, "Vzz_axis": "along c (towards a neighbouring N)", "isotope": "11B", "quadrupole_coupling_size_MHz": 1.55, "highest_NQR_line_MHz": 0.775}, "N": {"Vzz_1e21_V_per_m2": -0.34, "asymmetry": 0.0, "isotope": "14N", "quadrupole_coupling_size_MHz": 0.166, "highest_NQR_line_MHz": 0.124}}}, "structure": {"origin_choice": 2, "cell": {"a": 3.652, "c": 8.02}, "sites": [["La", "2c", 0.25, 0.25, 0.3283], ["Fe", "2a", 0.75, 0.25, 0], ["B", "2c", 0.25, 0.25, 0.8348], ["N", "2c", 0.25, 0.25, 0.6539]], "relaxed_in": "r²SCAN", "starting_structure": "a calculated one from the Alexandria database"}, "ground_state": {"method": "r²SCAN", "program": "dft", "energy_above_hull_meV_per_atom": 83, "magnetic_order": "antiferromagnetic"}, "notes_on_the_results": {"notes": ["By Löwdin's projections, B's p orbital along the axis of Vzz holds 0.91 electrons, and the two across it 0.82 each on average. These counts move charge from anions to cations, so they compare only between sites with like neighbours, and to about 0.03 electron. In our tests an imbalance of under 0.2 electron followed the gradient poorly.", "At La, Fe and N, a coarser mesh of k-points may change the gradient by up to a quarter, or by 0.04 × 10²¹ V/m² where it is small."]}, "run_times": {"this_property": ["r²SCAN single point with electric field gradients, 2 runs (16 atoms, spin-polarised): 12 s (392 k-points) and 20 s (900 k-points) on 16 vCPUs (AMD EPYC).", "r²SCAN single point (16 atoms, 392 k-points, spin-polarised): 27 s on 16 vCPUs (AMD EPYC).", "Together these used 16 vCPU-minutes."]}}